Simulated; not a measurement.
{"formula": "Sc3Ir5B2", "space_group": "P4/mbm", "property": "optical response and colour of a metal", "method": {"name": "r²SCAN", "program": "dft", "known_error": "In our tests on 21 metals, its reflectance near 633 nm missed the measured one by 4 percentage points in the median, but by 19 to 28 in copper, TiN and AuAl₂, and in an earlier test by 38 in VN."}, "notes": ["The spectrum is that of independent particles, without local fields or spin–orbit coupling. The free electrons' damping isn't calculated, but taken as 0.1 eV. The transitions between bands are smeared by 0.1 eV, and their lifetimes, which would smooth peaks and dips, are left out.", "A reflectance is a flat surface's at normal incidence, and the colour is that of its mirror reflection in daylight. They and ε are means over polarisations. The film is free-standing and has that mean ε, and the sunlight is AM1.5G. The sphere is far smaller than the wavelength, and a value for a range is a mean over photon energy.", "The lowest plasmon is taken as the first energy at which ε₁ rises through zero with an ε₂ under 2, or under 5 if that zero is sharp. The strongest peak of energy loss can lie far higher. Over 8 eV ε₁ often grazes zero, so the plasmon can be many eV wide, and another zero could have counted. Its energy hasn't been tested against measurement."], "structure": {"cell": {"a": 9.561, "c": 3.056}, "sites": [["Sc", "2a", 0, 0, 0], ["Sc", "4g", 0.1766, 0.6766, 0], ["Ir", "2c", 0, 0.5, 0.5], ["Ir", "8j", 0.0704, 0.2228, 0.5], ["B", "4g", 0.3776, 0.8776, 0]], "relaxed_in": "r²SCAN", "starting_structure": "a calculated one from the Materials Project"}, "values": {"unscreened_plasma_energy_of_free_electrons_eV": 1.85, "least_unscreened_plasma_energy_over_polarisations_eV": 1.69, "polarisation_of_plasmon_and_onset": "along c", "lowest_plasmon_eV": 15.23, "interband_onset_eV": null, "reflectance_percent": {"450 nm": 44, "550 nm": 51, "633 nm": 57, "650 nm": 58}, "permittivity_at_633_nm": {"ε1": 3.5, "ε2": 26}, "interband_ε2": {"0.5 eV": 11, "0.75 eV": 13, "1 eV": 22, "1.25 eV": 42, "1.5 eV": 37, "2 eV": 25, "3 eV": 14, "5 eV": 14}, "colour_CIELAB": {"L*": 77, "a*": 1, "b*": 7, "C*": 8}, "sunlight_absorbed_by_an_opaque_piece_percent": 46, "daylight_through_a_10_nm_film_percent": 22, "width_of_hyperbolic_range_eV": 0.0, "absorption_of_a_small_sphere_in_water_um2_per_um3": {"400 to 700 nm": 12, "700 to 1350 nm": 2.5}, "mean_interband_ε2_from_800_to_2500_nm": 26}, "ground_state": {"method": "r²SCAN", "program": "dft", "energy_above_hull_meV_per_atom": 0, "magnetic_order": "none"}, "notes_on_the_results": {"notes": ["The free electrons' plasma energy is 1.85 eV (1.7 across c and 2.1 along c). The plasmon is given for light polarised along c, where the crystal conducts best. That polarisation's ε₁ first rises through zero at 0.28 eV, but with an ε₂ of 30 that is too damped to count as a plasmon. The lowest zero that is sharp, or has little loss, is the plasmon at 15.23 eV.", "Up to 8 eV, the mean ε₂ of the transitions between bands has a local peak of 45 at 1.4 eV. For light polarised along c, the ε₂ of the transitions between bands is already over 1 at 0.3 eV, the lowest energy that is looked at, so no onset is given. A clear window, in which it stays under 1 just above the plasmon, is looked for only where the plasmon lies under 5 eV.", "At 633 nm, by axis, ε is 7.6 + 27i across c and −4.6 + 23i along c. Depending on the polarisation, it reflects 55% across c and 60% along c, a contrast of 4 points by the unrounded values.", "The absorption of a small sphere of it in water has no strong, clear peak between 0.5 and 5 eV, but rises to 37 μm² per μm³ by 5 eV. The sphere's plasmon needs ε₁ near −3.5 and a small ε₂.", "From 1.45 eV to 2.34 eV, ε₁ is negative for one polarisation and positive for another, and that is the widest of several such stretches. But to count as hyperbolic it has to be larger in size than ε₂ in both, and no such range is 0.05 eV wide. Within that stretch it comes nearest at 1.80 eV, where ε is 14 + 30i across c and −7.8 + 29i along c."]}, "run_times": {"this_property": ["r²SCAN single point with independent-particle optics (20 atoms, 224 k-points, 112-point k-mesh for the optics, 292 bands, k·p interpolation between the k-points): 4.2 min on 4 vCPUs (Intel Xeon)."]}}